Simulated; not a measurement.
{"formula": "MnRuBe4", "space_group": "F-43m", "property": "relaxed structure and formation energy", "method": {"name": "r²SCAN", "program": "dft", "known_error": "On magnetic metals in our tests, it missed measured formation enthalpies by 0.08 eV per atom and volumes by 2% on average. Its competing phases and elements may have used any of our builds. Put on one zero, their energies agreed within 0.13 meV per atom in nine of ten, but about one magnetic run in fifty ended in another state."}, "notes": ["A learned potential took the relaxation's first steps, and DFT finished it. No distortion of lower symmetry was looked for, except any that an order of spins or orbitals brings, so the crystal may be unstable against one.", "The hull is built from a list of measured and predicted phases of these elements, in the same method. Most of those were relaxed by a learned potential and then loosely by DFT, which in a few left the potential's cell as it was.", "In our tests the cohesive energies of 22 transition metals missed by 0.4 eV per atom on average, and a compound carries its elements' errors in proportion.", "The states at the Fermi level are averaged over about 0.1 eV.", "Our list of phases has no other structure of this formula, so none was compared.", "r²SCAN can give a metal moments that are too large, or that the real one lacks, and can choose the wrong order."], "structure": {"cell": {"a": 6.078}, "sites": [["Mn", "4a", 0, 0, 0], ["Ru", "4c", 0.25, 0.25, 0.25], ["Be", "16e", 0.6247, 0.6247, 0.6247]], "relaxed_in": "r²SCAN", "before_relaxation": {"source": "a calculated one from the Alexandria database", "space_group": "F-43m", "cell": {"a": 6.061}, "sites": [["Mn", "4a", 0, 0, 0], ["Ru", "4c", 0.25, 0.25, 0.25], ["Be", "16e", 0.6251, 0.6251, 0.6251]]}}, "values": {"formation_energy_eV_per_atom": -0.403, "energy_above_hull_meV_per_atom": 0, "cohesive_energy_eV_per_atom": 4.52, "band_gap_eV": 0.0, "states_at_fermi_level_per_eV_per_atom": 0.24, "unenhanced_sommerfeld_coefficient_mJ_per_K2_per_mol_of_atoms": 0.57, "density_g_per_cm3": 5.68, "volume_Å3_per_atom": 9.35, "magnetic_order": "ferromagnetic", "kind_of_order_is_decided_in_this_method": true, "net_moment_μB_per_formula_unit": 3.05, "dimensions_of_bonding": 3, "is_polar": false, "nearest_neighbours_Å": {"Be–Be": 2.14, "Mn–Be": 2.52, "Ru–Be": 2.52}, "neighbours": {"Mn": "12 Be at 2.52 Å and 4 Ru at 2.63 Å", "Ru": "12 Be at 2.52 Å and 4 Mn at 2.63 Å", "Be": "6 Be (3 at 2.14 and 3 at 2.15 Å), 3 Ru at 2.52 Å and 3 Mn at 2.52 Å [icosahedron]"}, "lowest_mixture_of_other_formulas": [{"formula": "MnBe2", "space_group": "Fd-3m", "share_of_atoms": 0.5, "formation_energy_eV_per_atom": -0.24, "structure_is_from": "our own calculations"}, {"formula": "RuBe2", "space_group": "P-62m", "share_of_atoms": 0.5, "formation_energy_eV_per_atom": -0.432, "structure_is_from": "our own calculations"}], "energy_above_that_mixture_meV_per_atom": -67}, "notes_on_the_results": {"notes": ["The formation energy is relative to antiferromagnetic δ-Mn (lower in r²SCAN than its usual form), hcp Ru and hcp Be.", "The relaxed crystal is itself among the listed phases, one from Alexandria."]}, "run_times": {"relaxation_and_ground_state": ["The learned potential PET-OMat, first guess at the structure, which DFT may not use (6 atoms): 9 s on 4 vCPUs (AMD EPYC).", "r²SCAN single point, 6 runs (spin-polarised): from 3 s (6 atoms, 6×6×6 k-mesh) to 23 s (24 atoms, 128 k-points, light settings) on 4 vCPUs (Intel Xeon), summing to 75 s.", "r²SCAN single point, 3 runs (spin-polarised): from 12 s (24 atoms, 432 k-points) to 18 s (12 atoms, 768 k-points) on 16 vCPUs (Intel Xeon), summing to 44 s.", "r²SCAN relaxation (6 atoms, 9×9×9 k-mesh, spin-polarised, 6 steps): 14 s on 4 vCPUs (Intel Xeon Platinum 8488C).", "r²SCAN relaxation, 2 runs (spin-polarised, 5 steps): 16 s (12 atoms, 360 k-points) and 25 s (24 atoms, 196 k-points) on 16 vCPUs (Intel Xeon).", "r²SCAN single point with band energies (6 atoms, 12×12×12 k-mesh, bands at 132 k-points, spin-polarised): 18 s on 4 vCPUs (Intel Xeon 6975P-C).", "Together these used 30 vCPU-minutes."]}}